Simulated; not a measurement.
{"formula": "Ca2HfSnN4", "space_group": "P2/m", "property": "effective masses", "method": {"name": "r²SCAN without spin–orbit coupling or phonons, as the bare bands' conductivity masses, averaged over each edge's carriers at 300 K", "program": "The DFT code and BoltzTraP2 26.3.1", "known_error": "In our tests against HSE06 with spin–orbit coupling, r²SCAN's mean masses were 8% off for the electrons of 12 semiconductors and 13% off for the holes of nine, which were mostly too light."}, "notes": ["A carrier's mass is the harmonic mean over directions.", "The distance to the next band is the least at one k-point, among the states within 0.1 eV of the edge.", "Spin–orbit coupling on its heavy atoms can change the masses markedly.", "Coordinates of k are in the reciprocal axes of the conventional cell.", "The remaining notes are on the crystal's structure and ground state.", "The gap in r²SCAN is typically 20 to 30% too narrow, by our tests."], "structure": {"cell": {"a": 5.728, "b": 3.281, "c": 5.915, "beta": 109.63}, "sites": [["Ca", "1a", 0, 0, 0], ["Ca", "1e", 0.5, 0.5, 0], ["Hf", "1f", 0, 0.5, 0.5], ["Sn", "1g", 0.5, 0, 0.5], ["N", "2m", 0.2302, 0, 0.719], ["N", "2n", 0.2607, 0.5, 0.2854]], "relaxed_in": "r²SCAN", "starting_structure": "a calculated one from the Alexandria database"}, "values": {"electron_mass_mₑ": 0.42, "electron_masses_by_direction_mₑ": {"at 3° from a": 0.24, "along b": 0.59, "at 3° from the normal to the ab plane": 0.8}, "electron_density_of_states_mass_mₑ": 0.47, "effective_density_of_conduction_states_at_300_K_per_cm3": 8e+18, "conduction_bottom_at": "zone-boundary point k = (0.5, 0.5, −0.5)", "distance_to_the_next_conduction_band_eV": 0.26, "hole_mass_mₑ": 0.6, "hole_masses_by_direction_mₑ": {"along b": 0.31, "along [101]": 0.74, "at 2° from [10−1]": 2.7}, "hole_density_of_states_mass_mₑ": 0.92, "effective_density_of_valence_states_at_300_K_per_cm3": 2.2e+19, "valence_top_at": "Γ", "distance_to_the_next_valence_band_eV": 0.0}, "ground_state": {"method": "r²SCAN", "program": "dft", "energy_above_hull_meV_per_atom": 46, "magnetic_order": "none"}, "run_times": {"this_property": ["r²SCAN single point with band energies, 2 runs (8 atoms, 96 k-points): 8 s (bands at 1 k-point) and 19 s (bands at 144 k-points) on 4 vCPUs (AMD EPYC).", "r²SCAN single point with band energies, 4 runs (8 atoms, 96 k-points): from 5 s (bands at 260 k-points) to 9 s (bands at 320 k-points) on 16 vCPUs (AMD EPYC), summing to 29 s.", "BoltzTraP2, band interpolation and Boltzmann transport (8 atoms, 5 bands, 662 irreducible k-points): 9 s on 4 vCPUs (Intel Xeon).", "Together these used 10 vCPU-minutes."]}}